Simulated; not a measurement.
{"formula": "Sb4Te3", "space_group": "R-3m", "property": "relaxed structure and formation energy", "method": {"name": "r²SCAN+rVV10", "program": "dft", "known_error": "On layered crystals in our tests, it missed measured formation enthalpies by 0.08 eV per atom and volumes by 1.9% on average. Its competing phases and elements may have used any of our builds. Put on one zero, their energies agreed within 0.13 meV per atom in nine of ten, but about one magnetic run in fifty ended in another state."}, "notes": ["The values with spin–orbit coupling rest on a further run, with no atom moved. All the others leave it out.", "The hull is built from a list of measured and predicted phases of these elements, in the same method. Most of those were relaxed by a learned potential and then loosely by DFT, which in a few left the potential's cell as it was.", "A label such as Sb1 counts that element's sites, in the structure's order.", "The formation energy is relative to rhombohedral Sb and trigonal Te."], "caution": "Some of these results are doubtful; see the notes after them.", "values": {"formation_energy_eV_per_atom": -0.092, "energy_above_hull_meV_per_atom": 2, "cohesive_energy_eV_per_atom": 2.76, "band_gap_eV": 0.0, "states_at_fermi_level_per_eV_per_atom": 0.04, "unenhanced_sommerfeld_coefficient_mJ_per_K2_per_mol_of_atoms": 0.09, "density_g_per_cm3": 6.41, "volume_Å3_per_atom": 32.18, "magnetic_order": "none", "formation_energy_with_spin_orbit_eV_per_atom": -0.085, "band_gap_with_spin_orbit_eV": 0.0, "states_at_fermi_level_with_spin_orbit_per_eV_per_atom": 0.06, "dimensions_of_bonding": 2, "is_polar": false, "nearest_neighbours_Å": {"Sb–Sb": 2.91, "Sb–Te": 3.0}, "neighbours": {"Sb1": "3 Sb at 2.91 Å and 3 Te at 3.58 Å", "Sb2 and Sb4": "6 Te at 3.00 to 3.17 Å [SbTe₆ octahedron, angles 85 to 92°]", "Sb3": "6 Sb (3 at 2.91 and 3 at 3.41 Å) [octahedron, uneven bonds, angles 78 to 95°]", "Te1": "6 Sb (3 at 3.16 and 3 at 3.17 Å)", "Te2": "3 Sb at 3.00 Å", "Te3": "6 Sb (3 at 3.01 and 3 at 3.58 Å)"}, "lowest_mixture_of_other_formulas": [{"formula": "Sb8Te9", "space_group": "R-3m", "share_of_atoms": 0.809, "formation_energy_eV_per_atom": -0.115}, {"formula": "Sb", "share_of_atoms": 0.191}], "energy_above_that_mixture_meV_per_atom": 2}, "measured": ["Measured at an unlisted temperature: a = 4.275 Å and c = 83.564 Å (Poudeu and Kanatzidis, Chemical Communications, 2005; COD 7113353). The relaxed volume is 2.2% larger. In the measured cell, the relaxed fractional coordinates put every atom within 0.10 Å of its measured place.", "Measured: volume 31.50 Å³/atom (293 K, diffraction)."], "structure": {"cell": {"a": 4.302, "c": 84.315}, "sites": [["Sb", "6c", 0, 0, 0.0319], ["Sb", "6c", 0, 0, 0.2507], ["Sb", "6c", 0, 0, 0.3195], ["Sb", "6c", 0, 0, 0.4626], ["Te", "6c", 0, 0, 0.1058], ["Te", "6c", 0, 0, 0.1841], ["Te", "6c", 0, 0, 0.3958]], "relaxed_in": "r²SCAN+rVV10", "before_relaxation": {"source": "a measured one from the Crystallography Open Database", "space_group": "R-3m", "cell": {"a": 4.275, "c": 83.564}, "sites": [["Sb", "6c", 0, 0, 0.0326], ["Sb", "6c", 0, 0, 0.2509], ["Sb", "6c", 0, 0, 0.3192], ["Sb", "6c", 0, 0, 0.4637], ["Te", "6c", 0, 0, 0.1058], ["Te", "6c", 0, 0, 0.1829], ["Te", "6c", 0, 0, 0.3948]]}}, "notes_on_the_results": {"notes": ["DFT reaches this structure both by itself and after a learned potential has taken the relaxation's first steps. No distortion of lower symmetry was looked for, except any that an order of spins or orbitals brings, so the crystal may be unstable against one.", "The states at the Fermi level are averaged over about 0.1 eV. Its bands overlap so little that this average may be what gives it most of them, so they and the Sommerfeld coefficient are only rough.", "Through its 3 Te, Sb1 shares edges with 3 Sb, and corners with 9 Sb (Sb–Te–Sb 74 to 168°). Through its 6 Te, Sb2 shares edges with 12 Sb, and corners with 6 Sb (Sb–Te–Sb 168 to 180°). Through its 6 Te, Sb4 shares edges with 9 Sb, and corners with 3 Sb (Sb–Te–Sb 180°).", "The strongest bonds, judged by their lengths, form layers, and the shortest contact between those is Sb–Sb at 3.41 Å.", "Another structure of this formula, in space group R-3m too, lies 5 meV per atom above the crystal, which counts as a tie, and has nearly the same volume.", "The relaxed crystal is itself among the listed phases, and the Materials Project or the COD lists a sample in its space group.", "No moments survive from a start with parallel spins.", "It has no gap, as the valence and conduction bands overlap, by at least 0.03 eV.", "With spin–orbit coupling it has no gap, as the valence and conduction bands overlap by at least 0.12 eV. Without it there is none, as they overlap by at least 0.03 eV. The two overlaps come from different k-points, so a change in them needn't all be the coupling's.", "Its bands, in r²SCAN+rVV10, touch or overlap only slightly, and that functional can close a real gap."]}, "run_times": {"relaxation_and_ground_state": ["r²SCAN+rVV10 single point, 4 runs (14 atoms, 49 k-points): from 9 s (spin-polarised, light settings) to 18 s (spin-polarised) on 4 vCPUs, summing to 55 s.", "r²SCAN+rVV10 relaxation, 4 runs (14 atoms): from 16 s (100 k-points, 2 steps) to 47 s (100 k-points, 9 steps) on 4 vCPUs (Intel Xeon), summing to 2.3 min.", "r²SCAN+rVV10 single point with band energies, 3 runs (14 atoms, 49 k-points): from 12 s (bands at 15 k-points) to 41 s (bands at 42 k-points) on 4 vCPUs, summing to 76 s.", "r²SCAN+rVV10 single point with band energies (14 atoms, 49 k-points, bands at 180 k-points): 21 s on 16 vCPUs (AMD EPYC).", "r²SCAN+rVV10 single point with density of states (14 atoms, 49 k-points, 392-point k-mesh for the density of states): 33 s on 4 vCPUs (AMD EPYC 9R45).", "r²SCAN+rVV10+SOC single point with density of states (14 atoms, 49 k-points, 392-point k-mesh for the density of states): 3 s on one H100 GPU.", "r²SCAN+rVV10+SOC single point with band energies (14 atoms, 49 k-points, bands at 10 k-points): 3 s on one H100 GPU.", "Together these used 26 vCPU-minutes and 7 s of an H100."]}}